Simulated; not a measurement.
{"formula": "Cu2BeGeTe4", "space_group": "I-4", "property": "surface energy and band edges", "of": {"face": "(1 1 0)", "terminations": ["CuGeTe2, with CuBeTe2 at 2.08 Å beneath it as cut", "CuBeTe2, with CuGeTe2 at 2.09 Å beneath it as cut"]}, "method": {"name": "r²SCAN+rVV10 on a slab, with HSE06 for the band edges that are marked so", "program": "dft", "known_error": "In our tests on ten faces, ionisation energies were on average 0.4 eV off in HSE06 and 0.8 in r²SCAN, and up to 1.1 and 1.7 too low (MgO), and seven faces' affinities 0.3 and 0.4 eV off on average, and up to 0.9 and 1.2; the surface energy is untested."}, "notes": ["The band edges given are the crystal's own.", "The surface stress is rough: in our test on one face of a metal, it went from 0.8 to 1.9 N/m with the mesh and the thickness.", "The cut breaks 4.1 Cu–Te (2.55 Å), 2.1 Be–Te (2.44 Å) and 2.1 Ge–Te (2.63 Å) bonds per nm², for the two new faces together.", "The slab's two sides differ, so its energy and stress are their means, and any pair of numbers is in the order of the terminations.", "The slab is bare and stoichiometric. A learned potential (PET-OMat) chose its cut and starting positions, from which r²SCAN+rVV10 relaxed it, with its middle held. A reconstruction may have been missed.", "The remaining notes are on the crystal's structure and ground state.", "r²SCAN+rVV10 puts Cu's and Ag's filled d levels too high, so such a compound's gap is typically 0.6 to 1.1 eV too narrow, and can close.", "With spin–orbit coupling a gap in r²SCAN+rVV10 is usually too narrow, so it needn't be nearer the real one than the gap without."], "caution": "Some of these results are doubtful; see the notes after them.", "structure": {"cell": {"a": 5.898, "c": 11.605}, "sites": [["Cu", "2a", 0, 0, 0], ["Cu", "2c", 0, 0.5, 0.25], ["Be", "2b", 0, 0, 0.5], ["Ge", "2d", 0, 0.5, 0.75], ["Te", "8g", 0.2371, 0.2484, 0.3821]], "relaxed_in": "r²SCAN+rVV10", "starting_structure": "a calculated one, made by putting other elements into a structure from the Materials Project or the Crystallography Open Database and relaxing it with the learned potential PET-OMat", "slab": {"atoms": 40, "thickness_A": 20.9, "surface_cell": {"a": 7.15, "b": 7.15, "gamma": 108.6}}}, "values": {"mean_surface_energy_J_per_m2": 0.6, "ionisation_energy_eV": [5.1, 5.26], "electron_affinity_eV": [4.92, 5.08], "ionisation_energy_hse06_eV": [5.22, 5.71], "electron_affinity_hse06_eV": [4.53, 5.03], "work_function_eV": [5.14, 5.31], "mean_tensile_surface_stress_averaged_over_directions_N_per_m": 0.5, "outer_atoms_move_out_from_slab_middle_A": [{"Te": 0.12, "Ge": 0.02, "Cu": -0.58}, {"Te": {"least": -0.01, "greatest": 0.36}, "Be": -0.57, "Cu": -0.56}]}, "ground_state": {"method": "r²SCAN+rVV10", "program": "dft", "energy_above_hull_meV_per_atom": 10, "magnetic_order": "none"}, "notes_on_the_results": {"notes": ["The slab has no gap, because its faces have states of their own or charge passes between them. Moments or a larger reconstruction could open a gap and lower the energy.", "HSE06 was run on a mesh that is coarse for a slab with no gap, so its band edges are less sure.", "The values leave out spin–orbit coupling, which takes the crystal's gap from 0.18 to 0.00 eV, and can move both band edges. If it inverts the bands, the real face may have states that cross the gap."]}, "run_times": {"this_property": ["The learned potential PET-OMat, first guess at the structure, which DFT may not use (8 atoms): 9 s on 4 vCPUs (AMD EPYC).", "The learned potential PET-OMat, screening and relaxations of candidate slabs, 5 runs (at most 128 atoms): from 25 s (1 face) to 5.2 min (14 faces) on 16 vCPUs, summing to 9.0 min.", "r²SCAN+rVV10 single point, 39 runs: from 20 s (16 atoms, 90 k-points) to 6.0 min (64 atoms, 50 k-points, cell with vacuum) on 16 vCPUs (AMD EPYC), summing to 78 min.", "r²SCAN+rVV10 single point, 5 runs (8 atoms): from 18 s (144 k-points) to 29 s (160 k-points) on 4 vCPUs (AMD EPYC), summing to 1.9 min.", "r²SCAN+rVV10 relaxation in a fixed cell, 11 runs (cell with vacuum): from 58 s (24 atoms, 16 k-points, 6 steps) to 5.0 min (64 atoms, 28 k-points, 5 steps) on 16 vCPUs (AMD EPYC), summing to 28 min.", "HSE06 single point with band energies (8 atoms, 75 k-points, bands at 2 k-points): 24 s on 16 vCPUs (AMD EPYC).", "HSE06 single point, 3 runs: from 30 s (8 atoms, 75 k-points) to 35 min (32 atoms, 8 k-points, cell with vacuum) on 16 vCPUs (AMD EPYC), summing to 46 min.", "HSE06 single point, 2 runs (48 atoms, cell with vacuum): 37 min (6 k-points) and 59 min (8 k-points) on 32 vCPUs (AMD EPYC).", "r²SCAN+rVV10 single point with band energies, 2 runs (8 atoms, bands at 1 k-point): 9 s (75 k-points) and 12 s (5×5×5 k-mesh) on 4 vCPUs (AMD EPYC).", "r²SCAN+rVV10 single point with band energies (64 atoms, 15 k-points, bands at 22 k-points, cell with vacuum): 4.1 min on 16 vCPUs (AMD EPYC).", "Together these used 95 vCPU-hours.", "These runs were for 9 cuts of its faces together."]}}